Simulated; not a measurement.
{"formula": "Sc2FeAl8", "space_group": "P4/mmm", "property": "orbital make-up of the electronic states", "method": {"name": "r²SCAN, with Löwdin's projections of the states", "program": "our DFT code", "known_error": "In our tests on 61 crystals, our DFT code and VASP agreed within 0.05 eV on a centre and 1 point on a share nine times in ten, but another choice of orbitals often changes a share by 10 to 60% of itself, and typically moves a centre by 0.1 eV, or by 0.3 for an early metal's d and 0.7 for a metal's p."}, "notes": ["Our DFT code projects the states on free atoms' orbitals, made orthogonal by Löwdin's method, and our own script averages over energy, so counts and shares are approximate.", "A shell's centre is the mean energy of the middle 80% of its filled states, over all its element's atoms, and its marks are the means around their 10% and 90% points. Its count includes its share of the bonds, so a formally empty shell has one too.", "Energies are from the Fermi level, and states are counted down to −12 eV, or −17 for Sc 3d and Al 3p. A shell may have gaps between its marks, so its centre is a mean and needn't be a level. Weight in a distant band can pull a mark far out, and the centre too.", "Densities of states are of both spins, and are converged to about 5%, except beside narrow peaks and in dips. Those at the Fermi level are averaged over about 0.1 eV, so beside a steep edge they take in its tail.", "The rest of the states lies in shells that aren't named, such as most elements' outer s, or in no orbital, as between the atoms. Most metals' empty p shells aren't projected on, so their neighbours' counts and shares take in part of that weight.", "The d shell of Sc is wide enough to take in part of the neighbours' states, so its weight in the filled states and at the Fermi level can be too high.", "The remaining notes are on the crystal's structure and ground state.", "r²SCAN puts the magnetic metals Cr, Fe and Co too low in energy beside many of their compounds, so one that has been made can seem unstable, most of all where that element is among its competing phases.", "r²SCAN can give a metal moments that are too large, or that the real one lacks, and can choose the wrong order."], "structure": {"cell": {"a": 4.109, "c": 10.79}, "sites": [["Sc", "2g", 0, 0, 0.3099], ["Fe", "1a", 0, 0, 0], ["Al", "2e", 0, 0.5, 0.5], ["Al", "2h", 0.5, 0.5, 0.3105], ["Al", "4i", 0, 0.5, 0.1216]], "relaxed_in": "r²SCAN", "starting_structure": "a calculated one, made by putting other elements into a structure from the Materials Project or the Crystallography Open Database and relaxing it with the learned potential PET-OMat"}, "values": {"filled_shells": {"Sc 3d": {"electrons_per_atom": 2.2, "centre_eV": -2.1, "lower_mark_eV": -5.3, "upper_mark_eV": -0.4}, "Fe 3d": {"electrons_per_atom": 7.1, "centre_eV": -2.01, "lower_mark_eV": -3.6, "upper_mark_eV": -0.7}, "Al 3p": {"electrons_per_atom": 2.2, "centre_eV": -3.56, "lower_mark_eV": -7.5, "upper_mark_eV": -1.0}}, "states_at_the_fermi_level_per_eV_per_atom": 0.3, "mean_states_per_eV_per_atom_in_ranges_from_the_fermi_level": {"−1.5 to 0 eV": 0.51, "−0.3 to 0 eV": 0.3, "0 to 0.3 eV": 0.32, "0 to 1.5 eV": 0.41}, "shares_at_the_fermi_level_percent": {"Al 3p": 40, "Sc 3d": 28, "Fe 3d": 22, "the rest": 10}, "states_at_the_fermi_level_per_eV_per_atom_of_its_element": {"Sc 3d": 0.46, "Fe 3d": 0.72, "Al 3p": 0.16}}, "ground_state": {"method": "r²SCAN", "program": "our DFT code", "energy_above_hull_meV_per_atom": 13, "magnetic_order": "antiferromagnetic"}, "notes_on_the_results": {"notes": ["Within 1.5 eV of the Fermi level the density of states, per eV and atom and averaged over about 0.1 eV, is highest (0.86) at −1.30 eV. Within 1.5 eV of the Fermi level it is lowest (0.29) at +0.05 eV."]}, "run_times": {"this_property": ["Our DFT code, r²SCAN single point with density of states (22 atoms, 7×7×7 k-mesh, 12×12×12 k-mesh for the density of states, spin-polarised): 1.9 min on 16 vCPUs (AMD EPYC)."]}}